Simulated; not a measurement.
{"formula": "Ce2W2N5H", "space_group": "Amm2", "property": "plasma frequency and Fermi velocity", "method": {"name": "r²SCAN", "program": "The DFT code and BoltzTraP2 26.3.1", "known_error": "In our tests on 28 metals, its plasma frequencies missed the measured ones by 13% in the median and were mostly too high, most of all in the magnets Fe and FeSn, at 1.7 and 2.6 times the measured."}, "notes": ["BoltzTraP2 interpolated the bands from 630 irreducible k-points. The sums over the Fermi surface are at 300 K, without spin–orbit coupling. The plasma frequency is Drude's, unscreened. All electrons are taken to have one mean free path λ, which isn't calculated. Correlations that make electrons heavier are left out.", "These are the figures of the magnetic order that is given, and can change much with that order.", "Where Ce's 4f states lie at the Fermi level, their correlation can make the real velocity and plasma frequency far lower.", "The remaining notes are on the crystal's structure and ground state.", "r²SCAN leaves the 4f electron of trivalent Ce at the Fermi level, which can make an insulator a metal. A partly filled 4f shell has several states in r²SCAN, and a calculation can end in one that is up to 0.1 eV per atom above the lowest.", "r²SCAN can give a metal moments that are too large, or that the real one lacks, and can choose the wrong order."], "caution": "The crystal's structure or ground state is in some doubt; see the notes after the results.", "values": {"plasma_frequency_eV": 2.78, "rms_fermi_velocity_1e5_m_per_s": 2.37, "resistivity_times_mean_free_path_1e-16_ohm_m2": 22.6, "lowest_plasma_frequency_eV": 1.49, "highest_plasma_frequency_eV": 3.44, "resistivity_times_mean_free_path_along_best_axis_1e-16_ohm_m2": 17.1, "resistivity_times_mean_free_path_along_worst_axis_1e-16_ohm_m2": 47.6, "spin_polarisation_of_current_percent": -53}, "structure": {"cell": {"a": 3.994, "b": 7.571, "c": 7.984}, "sites": [["Ce", "2a", 0, 0, 0], ["Ce", "2a", 0, 0, 0.483], ["W", "4e", 0.5, 0.2491, 0.7385], ["N", "2b", 0.5, 0, 0.2023], ["N", "4d", 0, 0.2228, 0.7421], ["N", "4e", 0.5, 0.2111, 0.4917], ["H", "2b", 0.5, 0, 0.8149]], "relaxed_in": "r²SCAN", "starting_structure": "a calculated one, made by putting other elements into a structure from the Materials Project or the Crystallography Open Database and relaxing it with the learned potential PET-OMat"}, "ground_state": {"method": "r²SCAN", "program": "dft", "energy_above_hull_meV_per_atom": 0, "magnetic_order": "ferromagnetic", "kind_of_order_is_decided_in_this_method": false}, "notes_on_the_results": {"notes": ["The plasma frequency is 3.44 eV along a, 3.04 along c and 1.49 along b, with a root mean square of 2.78.", "The resistivity times λ is 17.1 × 10⁻¹⁶ Ω m² along a, 18.7 along c and 47.6 along b, with a harmonic mean of 22.6.", "The mean plasma frequency is 1.35 eV for the majority spin and 2.43 eV for the minority spin, which add in squares. In these sums the two spins have 0.51 and 0.13 states per eV and atom, with root-mean-square velocities of 1.29 and 4.68 × 10⁵ m/s. With one relaxation time, the current's spin polarisation is 53%, in favour of the minority spin.", "The remaining notes are on the crystal's structure and ground state.", "The magnetic order is undecided, since an order that lay near or below parallel spins in rougher runs has no final run on this structure.", "A distortion to a lower symmetry strains the crystal by up to 0.3% and shifts atoms by up to 0.08 Å, which is averaged out in the structure that is given."]}, "run_times": {"this_property": ["r²SCAN single point with band energies, 5 runs (20 atoms, 512 k-points, spin-polarised): from 12 min (bands at 630 k-points) to 19 min (bands at 320 k-points) on 16 vCPUs, summing to 88 min.", "BoltzTraP2, band interpolation and Boltzmann transport, 3 runs (20 atoms, 16 bands): from 5 s (86 irreducible k-points) to 7 s (630 irreducible k-points) on 4 vCPUs (Intel Xeon), summing to 17 s.", "Together these used 24 vCPU-hours."]}}